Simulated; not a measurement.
{"material": "amorphous Si₅₁Al₂₇Ca₂₂ oxide", "nominal_atomic_percent": {"Al": 10.21, "Ca": 8.32, "O": 62.19, "Si": 19.28}, "how_its_cells_were_made": "The learned potential PET-MAD-S 1.6 cooled 6 melts of about 98 atoms (starting temperature 3800 to 4400 K) at 84 to 96 K/ps, with its pressure corrected to DFT's, to 45% of their starting temperature, and then to 300 K in a few ps. VASP, in r²SCAN+rVV10 without spin, then relaxed each glass's atoms and volume at 0 K. Springs kept the hot anions from pairing. So fast a quench leaves more disorder than a real glass has, and the composition may really crystallise or unmix.", "cell": "Number 5 of 6. One cell's values scatter about the glass's.", "atoms_in_the_cell": {"Al": 10, "Ca": 8, "O": 61, "Si": 19}, "structure": {"method": "A learned potential's quench, last relaxed in r²SCAN+rVV10 by our DFT code.", "cubic_cell_side_angstrom": 10.928, "positions_angstrom": {"Al": [[6.21, 3.85, 8.55], [10.26, 6.15, 7.07], [4.25, 2.99, 3.12], [5.33, 6.33, 6.61], [4.4, 0.59, 1.35], [1.73, 7.21, 3.83], [7.86, 8.31, 10.86], [0.9, 4.64, 0.67], [8.18, 0.42, 7.77], [1.6, 1.86, 1.86]], "Ca": [[9.31, 6.17, 1.94], [4.72, 1.25, 8.76], [0.88, 0.45, 4.82], [0.97, 9.94, 1.18], [3.42, 3.34, 6.16], [7.26, 9.88, 5.11], [3.65, 9.3, 6.44], [9.09, 0.64, 1.87]], "O": [[10.65, 7.89, 7.1], [7.38, 3.29, 2.1], [4.9, 2.36, 1.58], [5.19, 0.09, 10.8], [5.01, 3.08, 7.56], [0.35, 4.0, 4.73], [0.25, 4.58, 2.3], [8.78, 9.82, 7.15], [7.7, 10.0, 0.35], [5.22, 10.44, 5.41], [6.43, 6.76, 5.36], [1.3, 1.37, 9.1], [3.07, 10.92, 7.84], [10.62, 0.71, 0.13], [9.5, 1.42, 8.18], [6.19, 5.62, 8.05], [10.19, 3.79, 7.15], [2.31, 5.63, 0.71], [8.13, 0.62, 3.87], [7.26, 8.01, 9.27], [7.66, 3.17, 4.72], [5.23, 7.83, 7.59], [10.3, 9.55, 5.06], [7.24, 1.6, 0.49], [4.9, 10.75, 2.81], [9.88, 1.89, 5.37], [7.78, 5.46, 3.55], [7.5, 1.06, 6.3], [7.11, 7.12, 1.03], [2.28, 7.69, 5.43], [1.39, 9.65, 9.45], [0.4, 1.05, 2.74], [4.47, 6.88, 1.64], [5.22, 6.65, 10.15], [1.21, 2.88, 0.4], [9.51, 6.02, 8.65], [10.29, 3.16, 9.73], [9.02, 6.02, 5.84], [2.27, 5.55, 3.84], [1.41, 2.24, 6.24], [9.5, 7.74, 10.88], [7.9, 3.53, 8.43], [0.77, 7.07, 9.66], [5.78, 3.1, 10.1], [2.58, 7.7, 7.97], [10.37, 5.4, 0.11], [10.88, 7.27, 3.72], [5.91, 4.75, 0.96], [0.53, 10.45, 7.14], [9.98, 9.39, 2.42], [3.69, 5.73, 6.5], [2.68, 0.66, 1.22], [2.81, 10.41, 4.53], [2.89, 8.07, 10.72], [2.13, 7.9, 2.25], [2.4, 3.18, 2.91], [6.93, 0.34, 8.99], [1.06, 5.68, 6.88], [5.39, 4.15, 3.75], [4.12, 1.8, 4.39], [8.41, 7.95, 4.1]], "Si": [[9.94, 8.58, 3.78], [5.72, 6.32, 0.75], [1.56, 10.88, 8.35], [0.28, 1.93, 10.24], [6.99, 4.0, 3.5], [2.31, 6.63, 6.69], [2.95, 7.05, 1.1], [7.92, 6.51, 4.83], [6.02, 7.12, 8.84], [10.19, 6.58, 9.96], [8.27, 1.7, 5.04], [1.94, 8.1, 9.41], [6.27, 3.07, 0.77], [9.38, 3.02, 8.38], [1.29, 4.35, 3.49], [6.81, 0.25, 10.61], [10.27, 9.36, 6.73], [0.03, 2.99, 5.95], [4.26, 0.14, 4.26]]}}, "density": {"method": "The volume that VASP's r²SCAN+rVV10 gave after the learned potential's quench.", "known_error": "It was 4% from the measured density (root mean square) in 45 oxide glasses and dense films.", "g_per_cm3": 2.67}, "thermal_conductivity": {"method": "Calculated by the harmonic theory of Allen and Feldman, in r²SCAN+rVV10 without spin, by our plane-wave PAW DFT code. That relaxed the cell's atoms again at its volume, to 0.003 eV/Å, and found its force constants by perturbation theory, at 500 eV and Γ. They were interpolated to 4×4×4 wavevectors, with the long-ranged forces of the Born charges. A mode's diffusivity sums its couplings to the others by the heat flux, and we gave that sum's delta function a Gaussian's standard deviation of 1.4 meV, which is four spacings of the lower half of the modes. The modes have Bose–Einstein statistics, and the structure is frozen at every temperature. Anharmonicity, the long free paths of sound waves, any electrons' heat and a film's interfaces are left out.", "known_error": "It usually reads low, and it failed its check on films. For about 55 bulk oxide glasses at room temperature, it gave a median 0.8 of the measured value, and 0.65 to 1.1 for eight in ten. About a quarter of those were measured as diffusivities, which we multiplied by our own heat capacities. For 19 oxide and nitride films the median was 0.8 too, but that range was 0.5 to 1.6, and it predicted the changes between one laboratory's films no better than assuming none. In–Zn and In–Ga–Zn oxides read 0.45 to 0.75, and no oxide of Hf or Zr could be checked. Other temperatures are nearly unchecked, and the cold values can be much lower still, as Si₃N₄'s was at 100 K.", "at_300_k_w_per_m_k": 0.909, "along_x_y_and_z_at_300_k_w_per_m_k": [0.903, 0.827, 0.996], "by_temperature_w_per_m_k": {"100 K": 0.45, "150 K": 0.63, "200 K": 0.754, "250 K": 0.843, "300 K": 0.909, "400 K": 0.997, "500 K": 1.05, "600 K": 1.08}}, "dielectric_response": {"method": "Perturbation theory in r²SCAN+rVV10 by our DFT code, on a shifted 2×2×2 mesh, with the ions' part from the harmonic modes at Γ. One soft mode can dominate that part in a cell.", "known_error": "These weren't themselves checked against measurements. In 356 oxide cells both constants were a median 2% above those of a method in VASP, whose static constant erred by about 25% against measured oxides. That one was 1.6 to 1.8 times too high for five of nine films with much La or Zr, and only 0.4 to 0.6 of the four highest measured constants, those of Nb₂O₅, SrTa₂O₆, LaLuO₃ and a bismuth borate.", "electronic_dielectric_constant": 2.51, "static_dielectric_constant": 6.52, "mean_born_charges_e": {"Al": 2.65, "Ca": 2.34, "O": -1.72, "Si": 3.14}}, "run_times": ["r²SCAN+rVV10 relaxation, perturbation theory with a field and Allen–Feldman sums in our DFT code (98 atoms): 420 s on 16 vCPUs (AMD EPYC)."]}